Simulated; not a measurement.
{"formula": "Mo3Si", "space_group": "Pm-3n", "property": "phonon-limited electrical resistivity", "method": {"name": "Harmonic phonons and their coupling to the electrons by linear response in r²SCAN, without spin–orbit coupling, and then the Boltzmann equation, whose result our own script scales to the converged plasma energy", "program": "dft", "known_error": "In our tests it gave 0.35 to 1.6 times the measured resistivities of 37 compounds, and typically 0.85 times."}, "notes": ["The mesh of phonons stands for a supercell 15 Å wide. The electrons' smearing of 0.4 eV, with which the phonons were calculated, can hide a weak charge-density wave. For the sums over the Fermi surface, the phonons and their coupling were interpolated onto a much denser mesh.", "The wire is a square one along an edge of the cubic cell, whose walls scatter every electron diffusely. Wires in other directions may differ: in our two tests on cubic metals, they gave up to 7% more in NiAl, and about twice as much in ReO₃.", "In our tests on 20 superconductors, λ in r²SCAN was typically 1.5 times the value inferred from experiment."], "caution": "Some of these results are doubtful; see the notes after them.", "values": {"resistivity_300K_microohm_cm": 13, "resistivity_rise_300K_percent_per_K": 0.39, "resistivity_77K_microohm_cm": 1.3, "resistivity_of_8nm_wire_along_best_of_three_axes_300K_microohm_cm": 26, "current_weighted_mean_free_path_300K_nm": 7.6, "drude_lifetime_300K_fs": 11, "electronic_thermal_conductivity_by_wiedemann_franz_300K_W_per_m_K": 56, "plasma_energy_eV": 5.8, "root_mean_square_fermi_speed_1e6_m_per_s": 0.66, "states_of_both_spins_at_fermi_level_per_eV_per_atom": 0.44, "electron_phonon_coupling_lambda": 0.43, "transport_electron_phonon_coupling": 0.41, "phonon_energy_below_which_half_of_the_transport_coupling_lies_meV": 25, "phonon_energy_below_which_half_of_the_resistivity_at_77K_lies_meV": 23}, "measured": ["Measured: resistivity 21.6 μΩ cm (293 K).", "Measured: resistivity 21.6 μΩ cm (cubic)."], "structure": {"cell": {"a": 4.885}, "sites": [["Mo", "6c", 0.25, 0, 0.5], ["Si", "2a", 0, 0, 0]], "relaxed_in": "r²SCAN", "starting_structure": "a measured one from the Crystallography Open Database"}, "ground_state": {"method": "r²SCAN", "program": "dft", "energy_above_hull_meV_per_atom": 0, "magnetic_order": "none"}, "notes_on_the_results": {"notes": ["In μΩ cm, the resistivity is 1207 times the transport coupling, λ_tr, over the square of the plasma energy in eV, times 0.92 for how fully 300 K excites the phonons, and times 0.99 for the rest: the current favours the states that scatter least, and the bands change within kT of the Fermi level. The rise with temperature and the value at 77 K are by Ziman's formula, which at 77 K lay 10 to 80% above the full Boltzmann equation in our tests.", "The mean free path isn't scaled to the converged plasma energy, and its convergence with the mesh for the Fermi surface wasn't checked. With an eighth of the points on the mesh for the Fermi surface, the resistivity comes out 6% lower, and the wire's differs by 6%. That is usually mostly the coarser mesh's own error, and no error bar. The full mesh's density of states is within 3% of the converged one. The phonons' own mesh wasn't refined. The phonons were calculated directly at none of the wavevectors that would double the primitive cell, so an instability there could be missed."]}, "run_times": {"this_property": ["r²SCAN single point, 2 runs (8 atoms): 5 s (5×5×5 k-mesh) and 9 s (686 k-points) on 4 vCPUs (AMD EPYC).", "r²SCAN relaxation (8 atoms, 500 k-points, 3 steps): 8 s on 4 vCPUs (AMD EPYC).", "r²SCAN DFPT electron–phonon coupling with its ground state, Boltzmann resistivity and Eliashberg equations (8 atoms, 6×6×6 k-mesh, 3×3×3 q-mesh, 18×18×18 fine k- and q-mesh): 33 min on 16 vCPUs (AMD EPYC).", "Together these used 8.9 vCPU-hours."]}}